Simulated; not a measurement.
{"formula": "Sc5HfIr6", "space_group": "Immm", "property": "electric field gradients and quadrupole couplings", "method": {"name": "r²SCAN", "program": "dft", "known_error": "These runs use's own PAW data, which differ from the ground state's."}, "notes": ["The gradients are for atoms at rest. Vzz is the tensor's principal value of largest size. A coupling is the size of eQVzz/h, for the isotope's tabulated quadrupole moment Q (Stone, IAEA, INDC(NDS)-0833, 2021). A site's number counts its element's sites in the structure's order.", "Spin–orbit coupling is left out, which can move the gradients at and beside Hf and Ir. In our tests it moved some heavy elements' by next to nothing, and Bi's in Bi₂Se₃ by over half."], "caution": "Some of these results are doubtful; see the notes after them.", "structure": {"cell": {"a": 4.6, "b": 6.34, "c": 13.802}, "sites": [["Sc", "2a", 0, 0, 0], ["Sc", "4i", 0, 0, 0.3315], ["Sc", "4j", 0.5, 0, 0.1669], ["Hf", "2d", 0.5, 0, 0.5], ["Ir", "4h", 0, 0.2471, 0.5], ["Ir", "8l", 0, 0.2513, 0.1651]], "relaxed_in": "r²SCAN", "starting_structure": "a calculated one from the Alexandria database"}, "values": {"sites": {"Sc1": {"Vzz_1e21_V_per_m2": -0.49, "asymmetry": 0.03, "isotope": "45Sc", "quadrupole_coupling_size_MHz": 2.62, "highest_NQR_line_MHz": 0.561}, "Sc2": {"Vzz_1e21_V_per_m2": 0.59, "asymmetry": 0.61, "isotope": "45Sc", "quadrupole_coupling_size_MHz": 3.15, "highest_NQR_line_MHz": 0.649}, "Sc3": {"Vzz_1e21_V_per_m2": 0.54, "asymmetry": 0.32, "isotope": "45Sc", "quadrupole_coupling_size_MHz": 2.87, "highest_NQR_line_MHz": 0.608}, "Hf": {"Vzz_1e21_V_per_m2": 2.26, "asymmetry": 0.69, "isotope": "177Hf", "quadrupole_coupling_size_MHz": 185, "highest_NQR_line_MHz": 37.5}, "Ir1": {"Vzz_1e21_V_per_m2": -3.43, "asymmetry": 0.16, "Vzz_axis": "along b", "isotope": "191Ir", "quadrupole_coupling_size_MHz": 67.8, "highest_NQR_line_MHz": 34.0}, "Ir2": {"Vzz_1e21_V_per_m2": -5.29, "asymmetry": 0.0, "Vzz_axis": "along b", "isotope": "191Ir", "quadrupole_coupling_size_MHz": 104, "highest_NQR_line_MHz": 52.2}}}, "ground_state": {"method": "r²SCAN", "program": "dft", "energy_above_hull_meV_per_atom": 7, "magnetic_order": "none"}, "notes_on_the_results": {"notes": ["By Löwdin's projections in the DFT code, Ir1's d orbitals hold 8.10 electrons, and dxy + dx²−y² − (dxz + dyz)/2 − dz² is +0.04, with z along the axis of Vzz; Ir2's d orbitals hold 8.11 electrons, and dxy + dx²−y² − (dxz + dyz)/2 − dz² is +0.04, with z along the axis of Vzz. These counts move charge from anions to cations, so they compare only between sites with like neighbours, and to about 0.03 electron. A positive imbalance makes Vzz more positive, but uneven p orbitals, which aren't counted, often outweigh it.", "The gradient at Ir1 and Ir2 is less sure than the known error says.", "At Sc1, Sc2, Sc3 and Hf, a coarser mesh of k-points may change the gradient by up to a quarter, or by 0.04 × 10²¹ V/m² where it is small.", "The remaining notes are on the crystal's structure and ground state.", "Another structure of this formula, one from Alexandria in space group Immm too, with much the same sites, lies 7 meV per atom below the crystal."]}, "run_times": {"this_property": ["r²SCAN single point with electric field gradients (12 atoms, 960 k-points): 4.7 min on 4 vCPUs (Intel Xeon).", "r²SCAN single point with electric field gradients on a coarser k-mesh as a check (12 atoms, 480 k-points): 90 s on 4 vCPUs (Intel Xeon).", "r²SCAN single point (12 atoms, 480 k-points): 16 s on 16 vCPUs (AMD EPYC).", "Together these used 29 vCPU-minutes."]}}